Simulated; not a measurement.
{"formula": "Ag2GeS3", "space_group": "Imm2", "property": "second-order optical susceptibility", "method": {"name": "r²SCAN perturbation theory to third order, for the electrons at low frequency with the ions held", "program": "The DFT code, with our own scripts for the figures over directions", "known_error": "The error of these figures isn't known, since our tests against measurement counted no such run."}, "notes": ["The response has local fields but no excitons, and keeps r²SCAN's own gap, which is about 0.2 eV on its k-mesh, though a mesh can miss the band edges.", "The remaining notes are on the crystal's structure and ground state.", "r²SCAN puts Cu's and Ag's filled d levels too high, so such a compound's gap is typically 0.6 to 1.1 eV too narrow, and can close."], "caution": "Some of these results are doubtful; see the notes after them.", "values": {"powder_d_pm_per_V": null, "largest_d_with_pump_and_harmonic_polarised_alike_pm_per_V": null}, "structure": {"cell": {"a": 3.761, "b": 11.754, "c": 6.039}, "sites": [["Ag", "4d", 0, 0.342, 0], ["Ge", "2a", 0, 0, 0.028], ["S", "2b", 0, 0.5, 0.2902], ["S", "4d", 0, 0.1575, 0.2161]], "relaxed_in": "r²SCAN", "starting_structure": "a calculated one from the Alexandria database"}, "ground_state": {"method": "r²SCAN", "program": "dft", "energy_above_hull_meV_per_atom": 28, "magnetic_order": "none"}, "notes_on_the_results": {"notes": ["This run failed a check, so its figures are only in these notes, as calculated, and aren't given as values. In r²SCAN the gap is only 0.15 eV, under our limit of 0.3 eV, below which a response of third order may be far off. In r²SCAN the least direct gap is only 0.26 eV, under our limit of 0.7 eV, below which a response of third order depends strongly on the gap, and may not be converged.", "d = χ⁽²⁾/2 in pm/V, with x, y and z along a, b and c: d₃₁ = +574, d₃₂ = +180, d₃₃ = +147, and symmetry gives the rest.", "Kurtz and Perry's root mean square over orientations, as for a powder, is 427 pm/V. With the pump and its harmonic polarised alike, d reaches 693 pm/V, at θ = 53° from z and φ = 0° from x.", "The electrons' refractive index at low frequency is 3.149 for light polarised along a, 2.781 along b and 2.849 along c. Miller's ratio, the powder's d over the cube of the mean susceptibility of 7.59, is 0.976 pm/V. The run bounds its own numerical error at 2.97 pm/V in an entry of d.", "The remaining notes are on the crystal's structure and ground state.", "The crystal lies 28 meV per atom above another structure of this formula, one from our own calculations in space group Cc.", "Another structure of this formula, one from the Materials Project in space group Cmc2_1, lies 22 meV per atom below the crystal."]}, "run_times": {"this_property": ["r²SCAN DFPT Raman tensors and χ⁽²⁾ with their ground state (6 atoms, 72 k-points, 4,608-point k-mesh for the density and further k-points of its own for the field's response): 5.8 min on 16 vCPUs (AMD EPYC)."]}}